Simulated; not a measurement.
{"material": "amorphous Si oxynitride with 73% N", "nominal_atomic_percent": {"N": 43.39, "O": 16.05, "Si": 40.56}, "how_its_cells_were_made": "The learned potential PET-MAD-S 1.6 cooled 6 melts of about 101 atoms (starting temperature 3900 to 4400 K) at 86 to 97 K/ps, with its pressure corrected to DFT's, to 45% of their starting temperature, and then to 300 K in a few ps. VASP, in r²SCAN+rVV10 without spin, then relaxed each glass's atoms and volume at 0 K. Springs kept the hot anions from pairing. So fast a quench leaves more disorder than a real glass has, and the composition may really crystallise or unmix.", "cell": "Number 1 of 6. One cell's values scatter about the glass's.", "atoms_in_the_cell": {"N": 44, "O": 16, "Si": 41}, "structure": {"method": "A learned potential's quench, last relaxed in r²SCAN+rVV10 by our DFT code.", "cubic_cell_side_angstrom": 10.579, "positions_angstrom": {"N": [[10.27, 4.25, 1.91], [7.4, 7.94, 1.41], [2.15, 7.94, 7.92], [9.0, 4.93, 7.9], [5.21, 8.36, 10.06], [7.22, 7.87, 6.01], [9.25, 6.44, 2.15], [3.5, 10.18, 9.17], [6.28, 4.22, 9.02], [1.24, 5.59, 9.01], [7.0, 6.87, 8.46], [3.78, 9.85, 1.27], [3.31, 3.78, 7.94], [3.58, 6.05, 4.39], [6.1, 0.6, 8.55], [9.61, 1.31, 6.97], [5.44, 0.98, 3.12], [0.88, 5.91, 3.76], [1.22, 3.02, 3.38], [2.59, 7.9, 0.07], [1.81, 2.26, 5.82], [9.34, 9.19, 0.56], [8.21, 9.61, 7.95], [6.72, 10.28, 0.04], [9.48, 3.26, 5.71], [7.93, 0.22, 2.35], [0.07, 9.36, 6.26], [0.24, 9.84, 8.66], [7.14, 2.39, 0.81], [1.89, 8.48, 4.36], [6.65, 2.16, 5.99], [6.39, 6.4, 3.77], [9.4, 6.3, 10.34], [4.59, 3.78, 0.15], [4.69, 8.57, 4.56], [4.12, 6.11, 9.03], [4.85, 7.07, 1.98], [8.92, 5.86, 4.96], [4.07, 2.8, 4.87], [3.2, 2.08, 2.1], [7.15, 5.15, 1.15], [4.87, 8.37, 7.44], [9.81, 7.36, 7.82], [9.02, 0.91, 9.73]], "O": [[7.12, 5.08, 6.35], [10.09, 1.76, 1.15], [6.83, 2.88, 3.45], [1.18, 10.46, 0.36], [9.82, 8.09, 4.03], [8.32, 0.45, 4.98], [2.52, 4.72, 1.77], [3.02, 9.94, 6.32], [10.56, 10.44, 3.68], [5.84, 10.35, 5.98], [0.64, 3.16, 8.01], [8.98, 3.78, 10.37], [4.24, 1.52, 7.13], [3.02, 0.32, 3.87], [2.07, 3.23, 10.28], [9.3, 2.09, 3.45]], "Si": [[5.35, 7.34, 8.75], [9.74, 10.3, 7.4], [2.18, 6.81, 4.26], [5.72, 8.75, 5.97], [6.35, 3.88, 0.25], [10.28, 10.29, 10.21], [2.58, 2.24, 4.06], [5.66, 2.24, 4.43], [4.76, 7.01, 3.72], [8.87, 4.71, 6.19], [0.25, 2.48, 6.58], [10.07, 5.97, 8.83], [3.14, 3.37, 0.98], [7.33, 6.41, 5.14], [2.49, 6.82, 9.24], [7.6, 0.1, 9.19], [2.55, 9.69, 10.56], [4.53, 4.41, 9.07], [5.75, 1.04, 6.97], [5.24, 10.08, 9.69], [9.03, 7.54, 0.88], [4.19, 8.11, 0.83], [3.95, 0.6, 2.38], [8.4, 1.85, 5.85], [9.03, 5.06, 0.98], [7.71, 9.57, 1.19], [1.18, 4.6, 2.68], [8.11, 7.94, 7.58], [3.36, 9.19, 7.73], [1.79, 3.93, 8.83], [7.32, 5.22, 8.14], [0.56, 8.46, 7.67], [9.07, 0.49, 3.55], [3.24, 9.48, 4.79], [6.57, 6.57, 1.99], [9.84, 6.51, 3.68], [6.83, 1.61, 2.31], [8.8, 2.22, 0.2], [3.34, 2.71, 6.53], [10.41, 2.67, 2.46], [0.29, 9.13, 4.62]]}}, "density": {"method": "The volume that VASP's r²SCAN+rVV10 gave after the learned potential's quench.", "known_error": "It was 4% from the measured density (root mean square) in 45 oxide glasses and dense films.", "g_per_cm3": 2.84}, "thermal_conductivity": {"method": "Calculated by the harmonic theory of Allen and Feldman, in r²SCAN+rVV10 without spin, by our plane-wave PAW DFT code. That relaxed the cell's atoms again at its volume, to 0.003 eV/Å, and found its force constants by perturbation theory, at 500 eV and Γ. They were interpolated to 4×4×4 wavevectors, with the long-ranged forces of the Born charges. A mode's diffusivity sums its couplings to the others by the heat flux, and we gave that sum's delta function a Gaussian's standard deviation of 1.8 meV, which is four spacings of the lower half of the modes. The modes have Bose–Einstein statistics, and the structure is frozen at every temperature. Anharmonicity, the long free paths of sound waves, any electrons' heat and a film's interfaces are left out.", "known_error": "It usually reads low, and it failed its check on films. For about 55 bulk oxide glasses at room temperature, it gave a median 0.8 of the measured value, and 0.65 to 1.1 for eight in ten. About a quarter of those were measured as diffusivities, which we multiplied by our own heat capacities. For 19 oxide and nitride films the median was 0.8 too, but that range was 0.5 to 1.6, and it predicted the changes between one laboratory's films no better than assuming none. In–Zn and In–Ga–Zn oxides read 0.45 to 0.75, and no oxide of Hf or Zr could be checked. Other temperatures are nearly unchecked, and the cold values can be much lower still, as Si₃N₄'s was at 100 K.", "cautions": ["Some of these results are doubtful; see the notes after them."], "at_300_k_w_per_m_k": 1.25, "along_x_y_and_z_at_300_k_w_per_m_k": [1.43, 1.13, 1.2], "by_temperature_w_per_m_k": {"100 K": 0.462, "150 K": 0.738, "200 K": 0.957, "250 K": 1.12, "300 K": 1.25, "400 K": 1.43, "500 K": 1.54, "600 K": 1.61}, "notes_on_the_results": {"cautions": ["In this cell, halving or doubling the Gaussian changes the value at 100 K by 11%."]}}, "dielectric_response": {"method": "Perturbation theory in r²SCAN+rVV10 by our DFT code, on a shifted 2×2×2 mesh, with the ions' part from the harmonic modes at Γ. One soft mode can dominate that part in a cell.", "known_error": "These weren't themselves checked against measurements. In 356 oxide cells both constants were a median 2% above those of a method in VASP, whose static constant erred by about 25% against measured oxides. That one was 1.6 to 1.8 times too high for five of nine films with much La or Zr, and only 0.4 to 0.6 of the four highest measured constants, those of Nb₂O₅, SrTa₂O₆, LaLuO₃ and a bismuth borate.", "electronic_dielectric_constant": 3.53, "static_dielectric_constant": 7.12, "mean_born_charges_e": {"N": -2.28, "O": -1.93, "Si": 3.2}}, "run_times": ["r²SCAN+rVV10 relaxation, perturbation theory with a field and Allen–Feldman sums in our DFT code (101 atoms): 330 s on 16 vCPUs (AMD EPYC)."]}